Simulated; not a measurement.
{"formula": "PbSnTe2", "space_group": "R3m", "property": "surface energy and band edges", "of": {"face": "(0 1 -1 2)", "terminations": ["half a plane of Sn, with Te at 0.72 Å beneath it as cut", "half a plane of Sn, with Te at 0.57 Å beneath it as cut"]}, "method": {"name": "r²SCAN+rVV10 on a slab", "program": "dft"}, "notes": ["The cut leaves half of one plane on each side, and a face that ends in a whole plane can have very different values.", "The cut breaks 8.0 Sn–Te (3.03 to 3.33 Å) and 2.7 Pb–Te (3.10 Å) bonds per nm², besides 5.3 Pb–Te (3.60 Å) contacts, for the two new faces together.", "The slab's two sides differ, so its energy and stress are their means, and any pair of numbers is in the order of the terminations.", "The slab is bare and stoichiometric. A learned potential (PET-OMat) chose its cut and starting positions, from which r²SCAN+rVV10 relaxed it, with its middle held.", "The values leave out spin–orbit coupling.", "The remaining notes are on the crystal's structure and ground state.", "Without spin–orbit coupling, the gap in r²SCAN+rVV10 of a compound of Pb, Bi or Po can be far wider than the real one, as it is in PbTe and Bi₂Te₃.", "With spin–orbit coupling a gap in r²SCAN+rVV10 is usually too narrow, so it needn't be nearer the real one than the gap without."], "caution": "Some of these results are doubtful; see the notes after them.", "values": {"mean_surface_energy_J_per_m2": null, "ionisation_energy_eV": null, "electron_affinity_eV": null}, "structure": {"cell": {"a": 4.42, "c": 24.235}, "sites": [["Pb", "3a", 0, 0, 0], ["Sn", "3a", 0, 0, 0.172], ["Te", "3a", 0, 0, 0.5937], ["Te", "3a", 0, 0, 0.7713]], "relaxed_in": "r²SCAN+rVV10", "starting_structure": "a calculated one from the Alexandria database", "slab": {"atoms": 32, "thickness_A": 14.6, "surface_cell": {"a": 8.47, "b": 8.84, "gamma": 90.0}}}, "ground_state": {"method": "r²SCAN+rVV10", "program": "dft", "energy_above_hull_meV_per_atom": 58, "magnetic_order": "none"}, "notes_on_the_results": {"notes": ["More than 3.5 Å below the face, neighbouring atoms move 0.5 Å against each other as the slab relaxes, so it may no longer be a piece of this crystal. So its figures are unreliable, and none is given as a value.", "The remaining notes are on the crystal's structure and ground state.", "Another structure of this formula, one from the Materials Project in space group R-3m, lies 53 meV per atom below the crystal."], "on_the_method": {"known_error": "None applies, since it gives no value."}}, "run_times": {"this_property": ["The learned potential PET-OMat, first guess at the structure, which DFT may not use (4 atoms): 7 s on 4 vCPUs (Intel Xeon).", "The learned potential PET-OMat, screening and relaxations of candidate slabs, 6 runs (at most 128 atoms): from 18 s (1 face) to 3.3 min (12 faces) on 16 vCPUs, summing to 5.7 min.", "r²SCAN+rVV10 single point, 33 runs: from 15 s (12 atoms, 169 k-points, cell with vacuum) to 3.7 min (24 atoms, 91 k-points, cell with vacuum) on 16 vCPUs, summing to 31 min.", "r²SCAN+rVV10 single point, 18 runs: from 10 s (4 atoms, 245 k-points) to 1.7 min (4 atoms, 1,716 k-points) on 4 vCPUs (AMD EPYC), summing to 11 min.", "r²SCAN+rVV10 relaxation in a fixed cell, 9 runs (cell with vacuum): from 34 s (20 atoms, 15 k-points, 7 steps) to 78 s (40 atoms, 10 k-points, 8 steps) on 16 vCPUs (AMD EPYC), summing to 7.2 min.", "r²SCAN+rVV10 single point with band energies, 4 runs (21 k-points, bands at 21 k-points, cell with vacuum): from 43 s (28 atoms) to 1.7 min (40 atoms) on 16 vCPUs, summing to 4.9 min.", "r²SCAN+rVV10 single point with band energies, 2 runs (4 atoms, bands at 1 k-point): 6 s (108 k-points) and 8 s (196 k-points) on 4 vCPUs (AMD EPYC).", "HSE06 single point with band energies (4 atoms, 108 k-points, bands at 9 k-points): 20 s on 16 vCPUs (AMD EPYC).", "HSE06 single point, 4 runs (8 k-points, cell with vacuum): from 7.0 min (20 atoms) to 23 min (28 atoms) on 16 vCPUs (AMD EPYC), summing to 60 min.", "Together these used 30 vCPU-hours.", "These runs were for 13 cuts of its faces together."]}}